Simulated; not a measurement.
{"formula": "Na2EuGe6O14", "space_group": "C2", "property": "magnetic ground state among collinear orders", "method": {"name": "r²SCAN", "program": "dft", "known_error": "On compounds whose moments are Eu's in our tests, it told rightly whether a magnet has a net moment or is an antiferromagnet in 40 of 65, gave a net moment to 25 of the 51 antiferromagnets, and gave moments to all 6 that have no magnetic order. Its competing phases and elements may have used any of our builds. Put on one zero, their energies agreed within 0.13 meV per atom in nine of ten, but about one magnetic run in fifty ended in another state."}, "notes": ["The moments are spins alone, and a site's is that within a sphere whose radius is about 0.4 of its atom's shortest bond.", "The polarisation is averaged over about 0.1 eV.", "r²SCAN can make the volume of a compound of divalent Eu 5% too small.", "r²SCAN can choose the wrong magnetic order in a metal."], "caution": "Some of these results are doubtful; see the notes after them.", "values": {"magnetic_order": "ferromagnetic", "kind_of_order_is_decided_in_this_method": false, "net_moment_μB_per_formula_unit": 6.85, "magnetisation_T": 0.28, "site_moments_μB": {"Eu": 6.63}, "spin_polarisation_at_fermi_level_percent": 88, "list_of_orders": [{"order": "parallel spins", "energy_meV_per_magnetic_atom": 0}, {"order": "spins opposed in none of the Eu–Eu pairs at 4.89 Å and half at 8.23 Å", "energy_meV_per_magnetic_atom": 0.2}, {"order": "spins opposed in none of the Eu–Eu pairs at 4.89 Å and all at 8.23 Å", "energy_meV_per_magnetic_atom": 0.3}, {"order": "spins opposed in all of the Eu–Eu pairs at 4.89 Å and none at 8.23 Å", "energy_meV_per_magnetic_atom": 0.6}]}, "structure": {"cell": {"a": 14.247, "b": 8.26, "c": 4.894, "beta": 90.11}, "sites": [["Na", "4c", 0.2106, 0, 0.9958], ["Eu", "2a", 0, 0.6277, 0], ["Ge", "2a", 0, 0.2006, 0], ["Ge", "2b", 0, 0.965, 0.5], ["Ge", "4c", 0.1238, 0.3311, 0.5037], ["Ge", "4c", 0.1671, 0.7086, 0.5165], ["O", "4c", 0.0455, 0.3718, 0.233], ["O", "4c", 0.0625, 0.0529, 0.2307], ["O", "4c", 0.0767, 0.8267, 0.6722], ["O", "4c", 0.1059, 0.1886, 0.7632], ["O", "4c", 0.1455, 0.5177, 0.6791], ["O", "4c", 0.1606, 0.7014, 0.1723], ["O", "4c", 0.2302, 0.2868, 0.3312]], "relaxed_in": "r²SCAN", "starting_structure": "a guess, made by putting other elements into another crystal's structure, and relaxing or resizing it with learned potentials"}, "ground_state": {"method": "r²SCAN", "program": "dft", "energy_above_hull_meV_per_atom": 9}, "notes_on_the_results": {"notes": ["By their coarse meshes of k-points, the list's energies can be several meV off.", "Going by its formulas, the lowest mixture of competing phases holds more trivalent Eu than the crystal does. r²SCAN binds that ion too weakly, and so puts the crystal too low against that mixture.", "The magnetic order is undecided, since the lowest states are too close to rank with confidence. One of them has opposed spins and no net moment, and the values are for another.", "This is the lowest state found from six collinear starts. The list's distances and energies, per Eu, are from rougher runs with fewer k-points, on the structure relaxed from parallel spins. With the full k-points, and relaxed only where that promised a gain, the best other state lies 0.1 meV per Eu higher. The list leaves out further states, from +0.6 up.", "r²SCAN puts europium's filled 4f states too high, which often closes a gap, and then makes its magnetic order and spin polarisation unreliable. In that functional the crystal's electrons nearly fill whole bands, so the real one may well be a semiconductor."]}}